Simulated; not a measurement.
{"formula": "Fr2TlYbF6", "space_group": "Fm-3m", "property": "magnetic ordering temperature, exchange couplings and magnons", "method": {"name": "r²SCAN fit to collinear orders' energies, with a classical Monte Carlo", "program": "The DFT code and UppASD 6.0.2", "known_error": "Our tests had too few crystals with such spins to give its error."}, "notes": ["These values belong to the calculated collinear order, which may well not be the real one, and another order would have others.", "The couplings are from the energies of collinear orders, with the relaxed crystal held. 8 runs were made, in cells of up to 40 atoms. The k-meshes have 12 to 36 points. The order's distortion, which is averaged out of the structure, is left out of these runs too. It lowers the calculated order, so the model can understate that order's stability and its ordering temperature.", "The Curie–Weiss temperature is much rougher than an ordering temperature, and can have the wrong sign where couplings compete.", "With the same couplings, quantum spins S would have mean-field and Curie–Weiss temperatures (S + 1)/S times as large as these classical ones.", "The remaining notes are on the crystal's structure and ground state.", "Nearly all the compounds of Fr from which the hull is built are copies of like elements' compounds, so a missing competing phase is likelier than usual.", "r²SCAN binds trivalent Yb too weakly, by about 0.6 eV for each Yb atom beyond its usual error, and divalent YbCl₂ by 0.4, in our tests against measurement. It also puts Yb's filled 4f levels too high, which narrows the gap of a compound of divalent Yb or closes it.", "Beside the open 4f shell of trivalent Ce, Eu or Yb, the gap in r²SCAN usually opens at the 4f levels, and was 4 to 8 times too narrow in our tests on five oxides.", "With spin–orbit coupling a gap in r²SCAN is usually too narrow, so it needn't be nearer the real one than the gap without.", "r²SCAN can choose the wrong magnetic order, or give one to a crystal that really has none."], "caution": "Some of these results are doubtful; see the notes after them.", "structure": {"cell": {"a": 9.637}, "sites": [["Fr", "8c", 0.25, 0.25, 0.25], ["Tl", "4a", 0, 0, 0], ["Yb", "4b", 0.5, 0.5, 0.5], ["F", "24e", 0.2781, 0, 0]], "relaxed_in": "r²SCAN", "starting_structure": "a guess, made by putting other elements into another crystal's structure, with its cell estimated from like compounds, by learned potentials and a fit to DFT's volumes"}, "values": {"curie_temperature_K": null}, "ground_state": {"method": "r²SCAN", "program": "dft", "energy_above_hull_meV_per_atom": 0, "magnetic_order": "ferromagnetic", "kind_of_order_is_decided_in_this_method": false}, "notes_on_the_results": {"notes": ["The fit is too poor for any of the figures below to be given as a value. Such a misfit comes from couplings of more than two spins, from orbitals that are filled differently in different orders, or from longer couplings than could be fitted.", "They are fitted to E = −Σ J e·e over pairs of unit vectors, so a positive J favours parallel spins. There is 1 coupling, out to 6.8 Å, which takes in those of longer bonds. The fit misses the energies by 54 meV per spin, where those energies span 140 meV per spin. The spins are Yb 1.0 μB, by the orders' net moments. Spin–orbit coupling is left out, and the functional describes the f moments of Yb badly, so what follows may be far from the truth.", "The chief couplings in meV, each with the first atom's number of such neighbours: Yb–Yb +3.37 (12 at 6.81 Å).", "All of one atom's couplings add up to: Yb +40.5 meV.", "In the model this order is stable against every small turn, so no spiral, canting or other order lies lower.", "In a classical Monte Carlo (UppASD) it orders at 125 K, against 157 K in mean field. The Curie–Weiss temperature is +157 K for these classical spins.", "Magnons, by UppASD's linear spin-wave theory without anisotropy: their band is 108 meV wide, and the stiffness D of ħω = Dq² is 626 meV Å². That is an exchange stiffness A of 1.1 pJ/m.", "The remaining notes are on the crystal's structure and ground state.", "The magnetic order is undecided, since the lowest states are too close to rank with confidence.", "A distortion to a lower symmetry shifts atoms by up to 0.02 Å, which is averaged out in the structure that is given."]}, "run_times": {"this_property": ["r²SCAN single point, 4 runs (20 atoms, spin-polarised): from 57 s (25 k-points) to 2.5 min (36 k-points) on 4 vCPUs (Intel Xeon), summing to 6.0 min.", "r²SCAN single point, 4 runs (40 atoms, spin-polarised): from 2.0 min (16 k-points) to 6.3 min (12 k-points) on 16 vCPUs (Intel Xeon), summing to 17 min.", "UppASD, classical Heisenberg Monte Carlo temperature scan with the model's ground state and spin waves (1 spin and 6 couplings per cell, supercells of some thousands of spins): 14 s on 16 vCPUs (Intel Xeon).", "Together these used 4.9 vCPU-hours."]}}